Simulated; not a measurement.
{"formula": "RbKSiOSeS", "space_group": "P-1", "property": "refractive index and optical absorption", "method": {"name": "r²SCAN+rVV10 by independent particles, moved to HSE06's gap, without excitons, local fields, phonons or spin–orbit coupling", "program": "dft", "known_error": "In our tests on 54 crystals with direct gaps over 1.2 eV, it missed the refractive index measured below the gap by 3% on average, while Abbe numbers were about a quarter too high, and absorption near the edge was often only half the measured."}, "notes": ["The remaining notes are on the crystal's structure and ground state.", "The gap in r²SCAN+rVV10 is typically 20 to 30% too narrow, by our tests."], "caution": "The crystal's structure or ground state is in some doubt; see the notes after the results.", "values": {"refractive_index_at_long_wavelengths": 1.83, "electronic_permittivity": 3.36, "refractive_index_at_589_nm": 1.88, "refractive_index_at_589_nm_by_polarisation": {"at 33° from a": 1.79, "at 40° from c": 1.84, "at 37° from b": 2.01}, "birefringence_at_long_wavelengths": 0.2, "birefringence_at_589_nm": 0.228, "abbe_number": 25, "onset_of_direct_absorption_at_1_per_μm_eV": 4.39, "onset_above_band_gap_eV": 0.31, "onset_of_direct_absorption_at_10_per_μm_eV": 4.97, "direct_absorption_at_589_nm_per_μm": 0, "efficiency_of_an_ideal_solar_cell_0.5_μm_thick_by_direct_absorption_percent": 0.0}, "structure": {"cell": {"a": 6.803, "b": 6.975, "c": 7.003, "alpha": 83.59, "beta": 78.94, "gamma": 75.48}, "sites": [["Rb", "2i", 0.1118, 0.1839, 0.1816], ["K", "2i", 0.3625, 0.6005, 0.2986], ["Si", "2i", 0.3751, 0.0251, 0.6515], ["O", "2i", 0.3835, 0.9383, 0.4315], ["Se", "2i", 0.1494, 0.3152, 0.6828], ["S", "2i", 0.3669, 0.8086, 0.8766]], "relaxed_in": "r²SCAN+rVV10", "starting_structure": "a calculated one from the Open Quantum Materials Database"}, "ground_state": {"method": "r²SCAN+rVV10", "program": "dft", "energy_above_hull_meV_per_atom": 35, "magnetic_order": "none"}, "notes_on_the_results": {"notes": ["Every transition is moved up by 0.57 eV, which makes the least direct gap 4.30 eV, as in HSE06. The band gap in HSE06 is 4.08 eV, and without phonons nothing is absorbed between the two.", "The transition across r²SCAN+rVV10's least direct gap, at Γ, is allowed: its Kane energy 2|p|²/m is 1.33 eV, as a mean over polarisations. That is summed over the 2 transitions within about 0.03 eV of the lowest.", "Some polarisation reaches 1 per μm at 4.31 eV, and at 4.92 eV all of them do, a spread of 0.61 eV. The first polarisation lies at 44° from c and the last at 23° from a, 84° apart.", "Up to 11 eV, the mean ε₂, smoothed by 0.1 eV, has peaks of 4.4 at 7.1 eV and 3.9 at 8.3 eV.", "The onsets share the error of HSE06's gap. In our tests on crystals other than halides to which it gave 4 to 6 eV, HSE06 missed 14 measured band gaps by 0.4 eV on average, nearly always too narrow, and 28 edges of absorption by as much, either way.", "The remaining notes are on the crystal's structure and ground state.", "The crystal's relaxation moved far from the starting structure."]}, "run_times": {"this_property": ["HSE06 single point with band energies (12 atoms, 3×3×3 k-mesh, bands at 7 k-points): 23 s on 16 vCPUs (Intel Xeon).", "r²SCAN+rVV10 single point with independent-particle optics (12 atoms, 60 k-points, 107 bands, k·p interpolation between the k-points): 38 s on 16 vCPUs (Intel Xeon).", "r²SCAN+rVV10 single point with independent-particle optics (12 atoms, 60 k-points, 1 k-point for the optics, 29 empty bands): 16 s on 16 vCPUs (Intel Xeon).", "Together these used 21 vCPU-minutes."]}}